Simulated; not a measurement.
{"formula": "PdAu2Sn4", "space_group": "C2/m", "property": "Bader charges", "method": {"name": "r²SCAN, with Bader's analysis of the density", "program": "our DFT code", "known_error": "In our tests on over 100 crystals, our DFT code's and VASP's mean charges of an element differed by 0.01 e in the median, and by about 0.3 e at most, in perchlorates, where our DFT code's match a calculation with all the electrons."}, "notes": ["Sites are numbered by element in the order of the structure's list, and are given only where an element's atoms differ by 0.05 e or more.", "A Bader charge is not an oxidation state: in a salt it's usually smaller, and in an alloy it also counts how the atoms share the space.", "Our own script averages the atoms' charges, and gives any maximum of the density on a bond between two like atoms of a non-metal or metalloid to those atoms.", "Electrons between the atoms, as in an electride, count as an atom's unless the density has a maximum there.", "The values leave out spin–orbit coupling."], "values": {"mean_charges_e": {"Pd": -0.64, "Au": -0.86, "Sn": 0.59}, "charges_of_unlike_sites_e": {"Sn1": 0.52, "Sn2": 0.66}, "mean_basin_volumes_Å3": {"Pd": 19.7, "Au": 25.0, "Sn": 22.9}}, "structure": {"cell": {"a": 12.945, "b": 4.21, "c": 6.879, "beta": 120.64}, "sites": [["Pd", "2a", 0, 0, 0], ["Au", "4i", 0.259, 0, 0.2744], ["Sn", "4i", 0.1046, 0, 0.4587], ["Sn", "4i", 0.3765, 0, 0.0349]], "relaxed_in": "r²SCAN", "starting_structure": "a calculated one from the Alexandria database"}, "ground_state": {"method": "r²SCAN", "program": "our DFT code", "energy_above_hull_meV_per_atom": 0, "magnetic_order": "none"}, "run_times": {"this_property": ["Our DFT code, r²SCAN single point with Bader charges (7 atoms, 560 k-points): 12 s on 16 vCPUs (AMD EPYC)."]}}